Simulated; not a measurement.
{"formula": "ZrTiO4", "space_group": "P2/c", "property": "Seebeck coefficient against doping and temperature", "of": {"carriers": "electrons"}, "method": {"name": "Boltzmann equation at a constant relaxation time, on HSE06's bands with spin–orbit coupling, as our own script fitted them to its levels and r²SCAN's", "program": "The DFT code and BoltzTraP2 26.3.1"}, "notes": ["BoltzTraP2 interpolated the bands from 351 k-points that symmetry leaves distinct, and misses further points near the edges by about 1 meV.", "Each mass is that of one parabolic band with as many electrons and the same conductivity or Seebeck coefficient.", "The values without an axis are for grains of all orientations side by side. In so low a symmetry the axes are the conductivity's principal ones, which are found anew at each doping and temperature.", "While one sign of carrier conducts, the coefficient depends on how the relaxation time changes with energy, and not on its length. The second set of values has scattering in proportion to the density of states, which in doped crystals missed measurements by more, nearly always falling short, and sometimes had the wrong sign.", "Doping only moves the Fermi level in the static crystal's bands, which is crude at 10²¹ per cm³. Phonon drag and polarons are left out, and whether the crystal can be so doped or so heated isn't calculated.", "The remaining notes are on the crystal's structure and ground state.", "In a wide-gap oxide of Ti, V, Nb, Ta, Mo or W, the gap in r²SCAN is typically 0 to 15% below the measured edge of absorption, by our tests."], "caution": "Some of these results are doubtful; see the notes after them.", "values": {"net_doping_per_cm3": [1e+18, 1e+19, 1e+20, 1e+21], "seebeck_coefficient_microvolt_per_K": {"300 K": [-668, -471, -277, -121], "600 K": [-771, -572, -376, -189], "900 K": [-816, -618, -420, -226]}, "seebeck_coefficient_with_scattering_by_density_of_states_microvolt_per_K": {"300 K": [-600, -402, -209, -58], "600 K": [-700, -501, -305, -127], "900 K": [-757, -558, -361, -171]}, "seebeck_coefficient_by_axis_microvolt_per_K": {"best conducting": {"300 K": [-671, -473, -279, -121], "600 K": [-772, -573, -376, -189], "900 K": [-815, -617, -419, -224]}, "second": {"300 K": [-675, -477, -284, -134], "600 K": [-781, -583, -386, -199], "900 K": [-826, -627, -429, -234]}, "third": {"300 K": [-651, -453, -259, -93], "600 K": [-744, -546, -350, -165], "900 K": [-799, -601, -403, -212]}}, "conductivity_over_relaxation_time_1e18_per_ohm_m_s": {"300 K": [0.013, 0.13, 1.3, 11], "600 K": [0.01, 0.1, 1.0, 9.3], "900 K": [0.0082, 0.082, 0.82, 7.7]}, "conductivity_over_relaxation_time_by_axis_1e18_per_ohm_m_s": {"best conducting": {"300 K": [0.022, 0.21, 2.1, 19], "600 K": [0.017, 0.17, 1.7, 16], "900 K": [0.014, 0.14, 1.4, 13]}, "second": {"300 K": [0.011, 0.11, 1.0, 9.4], "600 K": [0.0091, 0.091, 0.91, 8.6], "900 K": [0.0077, 0.077, 0.76, 7.3]}, "third": {"300 K": [0.0065, 0.065, 0.63, 4.7], "600 K": [0.0043, 0.043, 0.42, 3.5], "900 K": [0.0031, 0.031, 0.31, 2.7]}}, "fermi_level_above_the_conduction_band_bottom_eV": {"300 K": [-0.14, -0.08, -0.01, 0.08], "600 K": [-0.34, -0.22, -0.1, 0.04], "900 K": [-0.56, -0.39, -0.21, -0.01]}, "conductivity_mass_in_electron_masses": {"300 K": [2.2, 2.2, 2.2, 2.6], "600 K": [2.8, 2.8, 2.8, 3.0], "900 K": [3.4, 3.4, 3.5, 3.7]}, "seebeck_mass_in_electron_masses": {"300 K": [3.9, 3.9, 3.9, 4.6], "600 K": [4.3, 4.3, 4.3, 4.4], "900 K": [4.1, 4.1, 4.1, 4.0]}, "highest_power_factor_over_relaxation_time_1e10_W_per_m_K2_s": {"300 K": 16, "600 K": 33, "900 K": 39}, "doping_at_that_power_factor_per_cm3": {"300 K": 1e+21, "600 K": 1e+21, "900 K": 1e+21}, "seebeck_coefficient_at_that_power_factor_microvolt_per_K": {"300 K": -121, "600 K": -189, "900 K": -226}, "gap_of_these_bands_eV": 4.74}, "structure": {"cell": {"a": 4.901, "b": 5.186, "c": 5.047, "beta": 97.34}, "sites": [["Zr", "2e", 0, 0.237, 0.25], ["Ti", "2f", 0.5, 0.6948, 0.25], ["O", "4g", 0.239, 0.0776, 0.5915], ["O", "4g", 0.2558, 0.4355, 0.9941]], "relaxed_in": "r²SCAN", "starting_structure": "a calculated one from the Alexandria database"}, "ground_state": {"method": "r²SCAN", "program": "dft", "energy_above_hull_meV_per_atom": 5, "magnetic_order": "none"}, "notes_on_the_results": {"notes": ["The bands are r²SCAN's, corrected by a fit to HSE06's own levels at 63 k-points. Near the edges the fit misses a point that is left out of it by about 6 meV, on average.", "The bands have a gap of 4.74 eV, against a gap of 3.48 eV in r²SCAN with spin–orbit coupling.", "Within 0.3 eV of their bottom, the conduction bands have minima at a point near k = (0.4, 0.5, 0.42) (2 valleys). Here k is in the reciprocal axes of the conventional cell. Valleys with a barrier of under 15 meV between them count as one.", "The highest power factor is sought among the dopings of 10¹⁷ to 10²¹ per cm³ that give the coefficient the carriers' own sign, and leave the Fermi level within 0.5 eV of the gap. At 300, 600 and 900 K it is still rising at one of those limits."], "on_the_method": {"known_error": "In our only tests with gaps over 1 eV in r²SCAN, on three oxides and TiCoSb, whose gaps reach 2.2 eV, it fell short of all 14 measured coefficients, typically by a third."}}, "run_times": {"this_property": ["r²SCAN+SOC single point with band energies, 7 runs (12 atoms, 90 k-points): from 8 s (bands at 11 k-points) to 23 s (bands at 112 k-points) on 16 vCPUs (AMD EPYC), summing to 1.7 min.", "Gaussian-process model of a hybrid's correction to the bands, 4 runs: 2 to 3 s each on 4 vCPUs (AMD EPYC), summing to 9 s.", "HSE06+SOC single point with band energies, 3 runs (12 atoms, 36 k-points, light settings): from 78 s (bands at 15 k-points) to 85 s (bands at 19 k-points) on 16 vCPUs (AMD EPYC), summing to 4.0 min.", "BoltzTraP2, band interpolation and Boltzmann transport (12 atoms, 13 bands, 351 irreducible k-points): 11 s on 4 vCPUs (AMD EPYC).", "BoltzTraP2, band interpolation and search for valleys (12 atoms, 13 bands, 351 irreducible k-points): 5 s on 4 vCPUs (AMD EPYC).", "Together these used 94 vCPU-minutes."]}}